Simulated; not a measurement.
{"formula": "Na(H2SO4)3(HSO4)", "space_group": "P1", "property": "band gap under pressure", "method": {"name": "r²SCAN+rVV10, from cells of slightly less and more volume with the shape and atoms relaxed, at 0 K", "program": "dft", "known_error": "In our tests of r²SCAN on nine mostly stiff crystals without moments, the gap's dE/d ln V was on average 1.0 eV from the measured one and its dE/dP 7 meV per GPa, though a soft crystal's error per GPa can be many times that."}, "notes": ["Its molecules, chains or layers are only weakly bound to one another, so the modulus, and any slope per GPa, is rough.", "The remaining notes are on the crystal's structure and ground state.", "The gap in r²SCAN+rVV10 is typically 20 to 30% too narrow, by our tests."], "values": {"gap_slope_with_pressure_meV_per_GPa": 155, "gap_slope_with_log_volume_eV": -3.02, "least_direct_gap_slope_with_log_volume_eV": -3.08, "hydrostatic_bulk_modulus_GPa": 19.5}, "structure": {"cell": {"a": 5.088, "b": 7.345, "c": 8.357, "alpha": 81.47, "beta": 84.16, "gamma": 78.9}, "sites": [["Na", "1a", -0.0113, 0.0014, -0.0006], ["H", "1a", 0.07, 0.4837, 0.8181], ["H", "1a", 0.3256, 0.5546, 0.3388], ["H", "1a", 0.4074, 0.9518, 0.705], ["H", "1a", 0.566, 0.0607, 0.2837], ["H", "1a", 0.642, 0.4438, 0.6444], ["H", "1a", 0.9058, 0.5136, 0.1788], ["H", "1a", 0.9801, 0.9833, 0.4976], ["S", "1a", 0.1817, 0.2216, 0.3306], ["S", "1a", 0.4306, 0.2815, 0.8229], ["S", "1a", 0.5476, 0.7192, 0.1667], ["S", "1a", 0.7884, 0.7816, 0.6662], ["O", "1a", 0.1043, 0.1412, 0.1995], ["O", "1a", 0.0719, 0.1458, 0.4909], ["O", "1a", 0.1186, 0.4279, 0.3112], ["O", "1a", 0.2238, 0.4407, 0.8883], ["O", "1a", 0.2981, 0.1276, 0.8098], ["O", "1a", 0.3332, 0.755, 0.0622], ["O", "1a", 0.455, 0.6427, 0.3414], ["O", "1a", 0.4946, 0.1783, 0.3313], ["O", "1a", 0.4803, 0.8333, 0.6572], ["O", "1a", 0.513, 0.3565, 0.6457], ["O", "1a", 0.651, 0.2483, 0.9223], ["O", "1a", 0.6784, 0.8725, 0.1844], ["O", "1a", 0.7572, 0.5606, 0.1034], ["O", "1a", 0.8469, 0.5776, 0.6828], ["O", "1a", 0.9107, 0.8518, 0.502], ["O", "1a", 0.87, 0.8656, 0.7927]], "relaxed_in": "r²SCAN+rVV10", "starting_structure": "a guess, made by putting other elements into another crystal's structure, and relaxing or resizing it with learned potentials"}, "ground_state": {"method": "r²SCAN+rVV10", "program": "dft", "energy_above_hull_meV_per_atom": 0, "band_gap_eV": 6.64, "magnetic_order": "none"}, "notes_on_the_results": {"notes": ["With 2% less and more volume (steps of 0.02 in ln V), and the shape and atoms relaxed, the pressure changes by +0.42 and −0.36 GPa, which is a bulk modulus of 19.5 GPa. Each 1% of volume changes a by 0.30%, b by 0.20% and c by 0.51%, and the angles too.", "The r²SCAN+rVV10 gap changes by +62 meV when squeezed and by −59 meV when stretched, so dE/d ln V is −3.02 eV and dE/dP is 154.8 meV per GPa.", "The least direct gap changes by +62 meV when squeezed and by −61 meV when stretched, so its dE/d ln V is −3.08 eV and its dE/dP is 157.6 meV per GPa."]}, "run_times": {"this_property": ["r²SCAN+rVV10 relaxation in a fixed cell, 9 runs (28 atoms, 144 k-points): from 45 s (1 step) to 3.4 min (8 steps) on 16 vCPUs (Intel Xeon), summing to 18 min.", "r²SCAN+rVV10 single point with band energies, 3 runs (28 atoms): from 11 s (30 k-points, bands at 38 k-points) to 24 s (40 k-points, bands at 84 k-points) on 16 vCPUs (Intel Xeon), summing to 48 s.", "Together these used 4.9 vCPU-hours."]}}